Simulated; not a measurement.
{"defect": "interstitial O", "place": "2.9 Å inside the electrode from interface 1", "stack": "amorphous HfO₂ between Pt(111) electrodes", "series": ["Interstitial O, in a stack of amorphous HfO₂ between Pt(111) electrodes, by its depth", "Interstitial O inside the electrode, for amorphous HfO₂ between electrodes, by the electrode"], "model": "The clean cell has 213 atoms and an area of 101 Å², with sides of 10.0 and 10.0 Å. It repeats the electrode and the oxide with no vacuum, so it's a shorted capacitor with two interfaces, whose outer planes of metal are 19.1 Å apart. The electrode is 5 atomic planes of fcc Pt(111). It has r²SCAN's lattice. The oxide has its exact formula, with no further oxygen for the electrode. So thin a glass lies partly in layers along the electrodes. The learned potential PET-MAD melted the oxide and cooled it over 19 ps to its bulk's density, with springs that kept the electrode whole and the layers from mixing. r²SCAN took the lowest of 3 such stacks, tried 28 local disturbances on it (none of the last round lowered it by over 0.06 eV), and relaxed its atoms and period. It is one model, and a real interface has many structures. A barrier comes from a straight line through the oxide's inner potentials, extended towards the metal, though in a glass they can bend. ", "method": "Plane-wave PAW DFT, with waves that fade out about a cutoff of 510 eV and end at 561, a shifted 2×2×1 k-mesh and 0.2 eV of Gaussian smearing, extrapolated to none. The meta-GGA r²SCAN relaxed all the atoms. The screened hybrid HSE06, the meta-GGA LAK and the GGA PBEsol are single points on its structures. Each functional's last run had a search for lower electronic states, and a free spin unless a note says otherwise. A hybrid gives the oxide the widest gap of these, and is the least suited to the metal. The learned potential PET-MAD tried it in 14 voids of this region, and relaxed 25 more starts around the best. r²SCAN relaxed 4 of the resulting forms. Before r²SCAN's lowest form was chosen, another learned potential relaxed 64 distortions of the best so far, and r²SCAN relaxed 2 of the new forms that it gave. The lattice is the clean stack's. Every formation energy includes r²SCAN's step to a 4×4×1 mesh, which is +0.16 eV. The oxide's band edges are its bulk's in the same functional, lined up by the potential at its inner atoms. A glass's lie in the tails of its bands. The cell is neutral, so any charge on the defect comes from the electrodes, whose Fermi level sets it. Every value is for this cell's 9.9 × 10¹³ defects per cm², with no correction to a lone defect. Inside the oxide that density favours smaller charges, lowers a positive defect's levels and raises a negative one's. No value has vibrations or temperature.", "known_errors": "Against 10 measured barriers for electrons, in stacks with stoichiometric interfaces, HSE06 was 1.34 eV off on average (42% of their size), mostly too low. That failed our check, as it did no better between like cases than predicting no change. Against 8 measured barriers for electrons, in stacks with oxidised interfaces, HSE06 was 0.80 eV off on average (25% of their size), mostly too low. That failed our check, as it did no better between like cases than predicting no change. A defect's shift of the barrier had the measured sign in 9 of 9 cases in HSE06, as a median over sites, though 7 of those medians were under 0.1 eV. No formation energy or size of a shift was checked. Where this model's barriers differ from a real gate's, a defect inside the oxide can take another charge there, and its energy differs by about its charge times that. In r²SCAN, doubling the cell's area (at one k-point) lowered the formation energies of charged defects inside the oxide by 0.07 to 0.21 eV in HfO₂ (four cases, averaging 3.5% of their mean size) and by 0.4 to 0.5 eV in SiO₂ (three, 23%). It moved two in amorphous Al₂O₃ by −0.1 and +0.7 eV, the second of which had rebuilt the small cell's glass, and two at an interface by up to 0.06 eV. A harder search, from other random starts, agreed within 0.02 eV in 22 of 23 sampled cases, and lowered one O vacancy in a glass by 1.4 eV (23%). Both used only PET-MAD. Further starts from another learned potential lowered 5 of 50 cases by over 0.1 eV, by a median of 0.4 eV (19%) and up to 4.8, and the method says whether this case had those. No search annealed, so a lower form can still be missed, above all in a glass.", "notes": ["With a free spin HSE06 makes a false magnet of this electrode (0.46 μB on its average atom), so its values here have no spin.", "With a free spin LAK makes a false magnet of this electrode (0.43 μB on its average atom), so its values here have no spin."], "conventions": "A formation energy exchanges atoms with O₂ molecules. Edges and peaks count from the Fermi level, and the near atoms' places from the defect, with z rising through the oxide from interface 1 to 2. The barrier runs from the Fermi level to the oxide's conduction edge. The bands' shift fades towards a far electrode because the two are shorted. The barrier's shift follows that of the bands back to the nearer interface, and a positive one raises the electrode's effective work function.", "formation_energy_eV": {"HSE06": 0.95, "LAK": 0.97, "r²SCAN": 1.02, "PBEsol": 1.14}, "electron_barrier_of_the_clean_interface_eV": {"HSE06": 3.23, "LAK": 2.77, "r²SCAN": 2.7, "PBEsol": 2.36}, "shift_of_that_barrier_eV": {"HSE06": -0.01, "LAK": 0.0, "r²SCAN": 0.0, "PBEsol": 0.0}, "agreement_of_the_functionals": {"formation_energy": "the same sign in all, with a spread of 0.19 eV, or 19% of its mean size", "shift_of_the_barrier": "within 0.02 eV of zero in all, with a spread of 0.01 eV"}, "relaxed_structure": {"r²SCAN": {"bonds_angstrom": {"O214": {"Pt54": 2.0, "Pt58": 2.0, "Pt55": 2.02, "Pt40": 2.07}}, "broken_bonds_angstrom": {"Pt40–Pt54": 3.26, "Pt40–Pt55": 3.32, "Pt40–Pt58": 3.32, "Pt54–Pt55": 3.35, "Pt54–Pt58": 3.3, "Pt55–Pt58": 3.25}, "largest_move_of_a_host_atom_angstrom": {"within 5 Å": 0.35, "beyond": 0.2}, "near_atoms_angstrom": {"O214": [0.0, 0.0, 0.0], "Pt54": [-1.36, -1.34, 0.6], "Pt58": [1.83, -0.47, 0.65], "Pt55": [-0.41, 1.88, 0.61], "Pt40": [-0.02, -0.04, -2.07], "Pt68": [-1.39, 0.45, 2.79], "Pt51": [-3.0, 0.87, 0.46], "Pt41": [0.74, 2.62, -1.69], "Pt57": [0.76, -3.05, 0.64], "Pt44": [2.65, 0.67, -1.69], "Pt43": [1.85, -2.02, -1.72], "Pt59": [2.26, 2.19, 0.8], "Pt37": [-1.92, 1.95, -1.77], "Pt36": [-2.72, -0.74, -1.75], "Pt39": [-0.81, -2.74, -1.72], "Pt71": [0.47, -1.47, 2.97], "Pt72": [1.22, 1.21, 3.09]}}}, "other_minima_without_the_electronic_search": {"r²SCAN": [{"eV_higher": 0.05, "bonded_to": "four Pt"}, {"eV_higher": 0.14, "bonded_to": "four Pt"}, {"eV_higher": 0.18, "bonded_to": "four Pt"}, {"eV_higher": 0.22, "bonded_to": "four Pt"}, {"eV_higher": 0.28, "bonded_to": "four Pt"}]}, "electrons": {"HSE06": {"oxide_edges_nearest_the_defect_in_the_clean_stack_eV": {"valence": -2.33, "conduction": 3.23}, "bader_charges": {"O214": -0.82, "Pt54": 0.28, "Pt58": 0.25, "Pt55": 0.24, "Pt40": 0.22}, "their_changes_from_the_clean_stack": {"Pt54": 0.27, "Pt58": 0.26, "Pt55": 0.24, "Pt40": 0.2}, "shift_of_the_oxide's_bands_eV_by_distance_from_that_interface": {"4 Å": -0.02, "7 Å": -0.01, "10 Å": -0.01, "12 Å": -0.01, "15 Å": -0.02}}, "LAK": {"oxide_edges_nearest_the_defect_in_the_clean_stack_eV": {"valence": -1.82, "conduction": 2.77}, "bader_charges": {"O214": -0.86, "Pt54": 0.27, "Pt58": 0.24, "Pt55": 0.24, "Pt40": 0.2}, "their_changes_from_the_clean_stack": {"Pt54": 0.27, "Pt58": 0.26, "Pt55": 0.23, "Pt40": 0.18}, "shift_of_the_oxide's_bands_eV_by_distance_from_that_interface": {"4 Å": -0.01, "7 Å": 0.0, "10 Å": 0.0, "12 Å": -0.01, "15 Å": -0.01}}, "r²SCAN": {"oxide_edges_nearest_the_defect_in_the_clean_stack_eV": {"valence": -1.75, "conduction": 2.7}, "bader_charges": {"O214": -0.81, "Pt54": 0.26, "Pt58": 0.24, "Pt55": 0.23, "Pt40": 0.21}, "their_changes_from_the_clean_stack": {"Pt54": 0.26, "Pt58": 0.25, "Pt55": 0.23, "Pt40": 0.19}, "spin_on_the_near_atoms_muB": 0.0, "shift_of_the_oxide's_bands_eV_by_distance_from_that_interface": {"4 Å": -0.01, "7 Å": 0.0, "10 Å": -0.01, "12 Å": -0.01, "15 Å": -0.02}}, "PBEsol": {"oxide_edges_nearest_the_defect_in_the_clean_stack_eV": {"valence": -1.53, "conduction": 2.36}, "bader_charges": {"O214": -0.75, "Pt54": 0.24, "Pt58": 0.22, "Pt55": 0.22, "Pt40": 0.19}, "their_changes_from_the_clean_stack": {"Pt54": 0.24, "Pt58": 0.23, "Pt55": 0.21, "Pt40": 0.18}, "spin_on_the_near_atoms_muB": 0.0, "shift_of_the_oxide's_bands_eV_by_distance_from_that_interface": {"4 Å": -0.01, "7 Å": 0.0, "10 Å": -0.01, "12 Å": -0.01, "15 Å": -0.01}}}, "run_times": ["survey of an interstitial's places with the learned potential PET-MAD (214 atoms): 196 s on 16 vCPUs (AMD EPYC).", "search of the defect's forms with the learned potential PET-MAD (214 atoms): 365 s on 16 vCPUs (AMD EPYC).", "relaxation with r²SCAN, 7 runs (213 to 214 atoms): 173 to 722 s each on 16 vCPUs (AMD EPYC, Intel Xeon).", "single point with r²SCAN, 4 runs (213 to 214 atoms): 204 to 832 s each on 32 vCPUs (AMD EPYC, Intel Xeon).", "relaxations with a learned potential, and not DFT (214 atoms): 4 s on one shared H100.", "single point with HSE06, 3 runs (213 to 214 atoms): 69 to 437 s each on one H200.", "single point with LAK (213 atoms): 2,250 s on 32 vCPUs (AMD EPYC).", "single point with LAK, 2 runs (213 to 214 atoms): 518 to 1,148 s each on 16 vCPUs (AMD EPYC, Intel Xeon).", "single point with PBEsol, 2 runs (213 to 214 atoms): 351 to 529 s each on 32 vCPUs (AMD EPYC)."]}